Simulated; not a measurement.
{"formula": "KCdSeF", "space_group": "P6_3mc", "property": "band gap", "method": {"name": "HSE06, without phonons or spin–orbit coupling, but for the values that name the coupling", "program": "dft", "known_error": "In our tests on 150 semiconductors to which it gave 1 to 4 eV, HSE06 missed the measured gap by 0.3 eV on average, and was up to about 1 eV too narrow in ionic ones."}, "notes": ["The change that spin–orbit coupling makes to the gap is from HSE06 made self-consistent with it.", "In our tests on 16 gaps under 4 eV, HSE06 with the coupling was 0.2 eV narrower than measured on average, and it can be 1 eV narrower in an ionic crystal."], "values": {"band_gap_eV": 2.57, "gap_type": "direct", "valence_top_at": "Γ", "conduction_bottom_at": "Γ", "least_direct_gap_eV": 2.57, "band_gap_with_spin_orbit_eV": 2.45, "least_direct_gap_with_spin_orbit_eV": 2.45}, "structure": {"cell": {"a": 4.313, "c": 12.262}, "sites": [["K", "2b", "1/3", "2/3", 0], ["Cd", "2a", 0, 0, 0.2382], ["Se", "2b", "1/3", "2/3", 0.3034], ["F", "2a", 0, 0, 0.06]], "relaxed_in": "r²SCAN+rVV10", "starting_structure": "a calculated one from the Alexandria database"}, "ground_state": {"method": "r²SCAN+rVV10", "program": "dft", "energy_above_hull_meV_per_atom": 39, "band_gap_eV": 2.02, "magnetic_order": "none"}, "run_times": {"this_property": ["HSE06 single point (8 atoms, 54 k-points): 19 s on 16 vCPUs (Intel Xeon).", "r²SCAN+SOC single point with band energies (8 atoms, 50 k-points, with a search for the band edges over many further k-points): 9 s on 16 vCPUs (Intel Xeon).", "HSE06+SOC single point (8 atoms, 54 k-points): 42 s on 16 vCPUs (AMD EPYC).", "r²SCAN single point, 2 runs (8 atoms): 10 s (54 k-points) and 14 s (243 k-points) on 4 vCPUs (Intel Xeon).", "r²SCAN single point with band energies, 2 runs (8 atoms, 54 k-points): 4 s (bands at 3 k-points) and 9 s (bands at 48 k-points) on 4 vCPUs (AMD EPYC).", "Together these used 21 vCPU-minutes."]}}